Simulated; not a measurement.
{"formula": "Ba6PdAg", "space_group": "P-31c", "property": "surface energy and work function", "of": {"face": "(0 0 0 1)", "termination": "half a plane of Ag, with 3 Ba at 1.99 Å beneath it as cut"}, "method": {"name": "r²SCAN on a slab", "program": "dft", "known_error": "In our r²SCAN tests on four faces of Fe and Ni, work functions were 0.25 to 1.0 eV too low, and Fe's mean surface energy matched measurement; other magnets' are untested."}, "notes": ["The slab was started in the crystal's magnetic order, and no other was tried at the face.", "The surface stress is rough: in our test on one face of a metal, it went from 0.8 to 1.9 N/m with the mesh and the thickness.", "The cut leaves half of one plane on each side, and a face that ends in a whole plane can have very different values.", "The cut breaks 5.4 Ba–Ag (3.37 Å) bonds per nm², for the two new faces together.", "The slab is bare and stoichiometric. A learned potential (PET-OMat) chose its cut and starting positions, from which r²SCAN relaxed it. A reconstruction may have been missed, and no other thickness was tried.", "The remaining notes are on the crystal's structure and ground state.", "r²SCAN can give a metal moments that are too large, or that the real one lacks, and can choose the wrong order."], "caution": "Some of these results are doubtful; see the notes after them.", "values": {"surface_energy_J_per_m2": 0.36, "work_function_eV": 2.67, "tensile_surface_stress_averaged_over_directions_N_per_m": -0.1, "outer_atoms_move_out_from_slab_middle_A": {"Ag": 0.02}}, "structure": {"cell": {"a": 8.02, "c": 15.393}, "sites": [["Ba", "12i", 0.0002, 0.3228, 0.6209], ["Pd", "2b", 0, 0, 0], ["Ag", "2c", "1/3", "2/3", 0.25]], "relaxed_in": "r²SCAN", "starting_structure": "a calculated one from the Alexandria database", "slab": {"atoms": 32, "thickness_A": 15.4, "surface_cell": {"a": 8.02, "b": 13.89, "gamma": 90.0}}}, "ground_state": {"method": "r²SCAN", "program": "dft", "energy_above_hull_meV_per_atom": 14, "magnetic_order": "ferromagnetic", "kind_of_order_is_decided_in_this_method": false}, "notes_on_the_results": {"notes": ["The atoms of so soft a crystal can stay where the learned potential left them, with forces under the limit, so the outer atoms' moves are unsure.", "Another cut of this face gives 0.36 J/m², as the mean of its two sides.", "The remaining notes are on the crystal's structure and ground state.", "The magnetic order is undecided, since no order with opposed spins was tried."]}, "run_times": {"this_property": ["The learned potential PET-OMat, first guess at the structure, which DFT may not use (16 atoms): 8 s on 4 vCPUs (AMD EPYC).", "The learned potential PET-OMat, screening and relaxations of candidate slabs, 3 runs (at most 96 atoms): from 32 s (1 face) to 5.3 min (14 faces) on 16 vCPUs, summing to 7.3 min.", "r²SCAN relaxation in a fixed cell, 6 runs (spin-polarised, cell with vacuum): from 4.0 min (16 atoms, 25 k-points, 4 steps) to 40 min (32 atoms, 15 k-points, 5 steps) on 16 vCPUs, summing to 1.9 h.", "r²SCAN relaxation in a fixed cell (64 atoms, 9 k-points, spin-polarised, cell with vacuum, 29 steps): 1.8 h on 32 vCPUs (Intel Xeon).", "r²SCAN single point, 12 runs (spin-polarised): from 76 s (16 atoms, 245 k-points) to 35 min (32 atoms, 28 k-points, cell with vacuum) on 16 vCPUs, summing to 3.2 h.", "Together these used 141 vCPU-hours.", "These runs were for 7 cuts of its faces together."]}}